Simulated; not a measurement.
{"material": "amorphous Pb₃₆La₁₄Te₅₀ oxide", "nominal_atomic_percent": {"La": 5.45, "O": 61.09, "Pb": 14.01, "Te": 19.46}, "how_its_cells_were_made": "The learned potential PET-MAD-S 1.6 cooled 6 melts of about 100 atoms (starting temperature 3400 to 3900 K) at 76 to 85 K/ps, with its pressure corrected to DFT's, to 45% of their starting temperature, and then to 300 K in a few ps. VASP, in r²SCAN+rVV10 without spin, then relaxed each glass's atoms and volume at 0 K. Springs kept the hot anions from pairing. So fast a quench leaves more disorder than a real glass has, and the composition may really crystallise or unmix.", "cell": "Number 3 of 6. One cell's values scatter about the glass's.", "atoms_in_the_cell": {"La": 4, "O": 60, "Pb": 14, "Te": 20}, "structure": {"method": "A learned potential's quench, last relaxed in r²SCAN+rVV10 by our DFT code.", "cubic_cell_side_angstrom": 12.05, "positions_angstrom": {"La": [[8.2, 6.24, 8.37], [10.76, 3.65, 9.24], [8.29, 9.86, 2.29], [0.87, 9.18, 9.01]], "O": [[5.95, 8.88, 2.91], [11.4, 11.16, 9.39], [10.1, 2.05, 3.3], [9.42, 1.33, 8.42], [4.76, 2.97, 10.78], [4.15, 9.68, 0.64], [9.67, 11.31, 3.76], [2.72, 4.23, 0.07], [0.7, 10.74, 6.87], [2.99, 8.52, 3.81], [1.35, 9.94, 0.68], [7.04, 6.62, 4.29], [1.86, 3.87, 5.63], [5.69, 10.2, 6.77], [3.84, 2.03, 1.46], [2.08, 1.5, 7.37], [2.67, 8.55, 10.51], [1.52, 1.29, 0.08], [7.79, 11.95, 10.42], [2.13, 1.18, 4.56], [6.94, 0.06, 7.9], [4.12, 6.39, 5.32], [9.85, 6.89, 5.9], [11.8, 5.02, 4.11], [11.38, 8.47, 10.55], [7.81, 9.29, 4.75], [7.07, 9.8, 0.06], [8.89, 2.56, 10.8], [8.76, 0.52, 1.3], [1.88, 11.49, 10.06], [1.28, 6.74, 8.5], [11.17, 3.8, 6.64], [2.8, 9.21, 6.77], [9.14, 3.93, 1.13], [10.18, 8.51, 3.34], [6.86, 2.47, 6.23], [6.55, 2.14, 0.65], [6.69, 7.93, 7.6], [0.08, 5.38, 10.9], [0.13, 1.6, 9.91], [10.37, 9.72, 0.99], [8.6, 3.9, 7.84], [0.43, 8.72, 5.02], [10.58, 5.86, 8.39], [5.68, 9.85, 9.48], [11.99, 0.24, 2.33], [1.19, 2.79, 2.42], [8.35, 4.41, 5.07], [6.01, 5.24, 7.07], [8.04, 7.53, 1.01], [2.91, 5.79, 2.81], [6.45, 5.17, 9.68], [9.18, 5.14, 10.52], [3.81, 4.97, 8.61], [11.24, 8.32, 7.57], [6.36, 11.68, 2.08], [8.06, 7.92, 10.25], [1.22, 3.98, 9.05], [0.15, 7.52, 1.65], [4.28, 0.42, 6.15]], "Pb": [[11.71, 0.56, 7.62], [10.48, 2.04, 0.98], [4.3, 10.39, 2.76], [4.29, 7.12, 7.56], [10.12, 9.3, 5.59], [6.46, 0.2, 5.69], [5.95, 4.66, 4.85], [1.1, 4.96, 1.62], [9.54, 6.03, 3.73], [5.71, 11.42, 11.36], [10.62, 6.85, 11.86], [9.72, 9.96, 10.7], [3.86, 11.08, 7.94], [2.49, 2.15, 9.65]], "Te": [[1.71, 10.02, 5.42], [0.35, 12.03, 10.95], [6.85, 7.96, 11.71], [8.7, 2.96, 6.21], [6.96, 9.77, 8.12], [5.45, 4.08, 8.55], [1.72, 5.57, 9.93], [7.73, 1.31, 9.22], [2.04, 1.22, 1.92], [11.51, 6.58, 6.93], [11.7, 9.21, 2.27], [2.6, 8.6, 0.31], [7.26, 1.29, 2.13], [2.52, 6.75, 4.35], [8.07, 4.06, 11.65], [3.11, 2.04, 5.87], [4.44, 3.58, 0.46], [0.12, 3.46, 5.05], [6.24, 8.26, 4.7], [11.02, 0.53, 3.91]]}}, "density": {"method": "The volume that VASP's r²SCAN+rVV10 gave after the learned potential's quench.", "known_error": "It was 4% from the measured density (root mean square) in 45 oxide glasses and dense films.", "g_per_cm3": 6.61}, "thermal_conductivity": {"method": "Calculated by the harmonic theory of Allen and Feldman, in r²SCAN+rVV10 without spin, by our plane-wave PAW DFT code. That relaxed the cell's atoms again at its volume, to 0.003 eV/Å, and found its force constants by perturbation theory, at 500 eV and Γ. They were interpolated to 4×4×4 wavevectors, with the long-ranged forces of the Born charges. A mode's diffusivity sums its couplings to the others by the heat flux, and we gave that sum's delta function a Gaussian's standard deviation of 0.73 meV, which is four spacings of the lower half of the modes. The modes have Bose–Einstein statistics, and the structure is frozen at every temperature. Anharmonicity, the long free paths of sound waves, any electrons' heat and a film's interfaces are left out.", "known_error": "It usually reads low, and it failed its check on films. For about 55 bulk oxide glasses at room temperature, it gave a median 0.8 of the measured value, and 0.65 to 1.1 for eight in ten. About a quarter of those were measured as diffusivities, which we multiplied by our own heat capacities. For 19 oxide and nitride films the median was 0.8 too, but that range was 0.5 to 1.6, and it predicted the changes between one laboratory's films no better than assuming none. In–Zn and In–Ga–Zn oxides read 0.45 to 0.75, and no oxide of Hf or Zr could be checked. Other temperatures are nearly unchecked, and the cold values can be much lower still, as Si₃N₄'s was at 100 K.", "cautions": ["Some of these results are doubtful; see the notes after them."], "at_300_k_w_per_m_k": 0.388, "along_x_y_and_z_at_300_k_w_per_m_k": [0.4, 0.406, 0.357], "by_temperature_w_per_m_k": {"100 K": 0.253, "150 K": 0.307, "200 K": 0.344, "250 K": 0.369, "300 K": 0.388, "400 K": 0.411, "500 K": 0.424, "600 K": 0.432}, "notes_on_the_results": {"cautions": ["In this cell, some interpolated modes away from Γ are imaginary, and are left out."]}}, "dielectric_response": {"method": "Perturbation theory in r²SCAN+rVV10 by our DFT code, on a shifted 2×2×2 mesh, with the ions' part from the harmonic modes at Γ. One soft mode can dominate that part in a cell.", "known_error": "These weren't themselves checked against measurements. In 356 oxide cells both constants were a median 2% above those of a method in VASP, whose static constant erred by about 25% against measured oxides. That one was 1.6 to 1.8 times too high for five of nine films with much La or Zr, and only 0.4 to 0.6 of the four highest measured constants, those of Nb₂O₅, SrTa₂O₆, LaLuO₃ and a bismuth borate.", "electronic_dielectric_constant": 4.48, "static_dielectric_constant": 20.9, "mean_born_charges_e": {"La": 4.29, "O": -2.2, "Pb": 3.13, "Te": 3.57}}, "run_times": ["r²SCAN+rVV10 relaxation, perturbation theory with a field and Allen–Feldman sums in our DFT code (98 atoms): 871 s on 16 vCPUs (AMD EPYC)."]}